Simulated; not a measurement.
{"formula": "Y2FeO5", "space_group": "Pnma", "property": "relaxed structure and formation energy", "method": {"name": "r²SCAN+U (U = 2.5 eV on Fe)", "program": "dft", "known_error": "On oxides and halides with a U in our tests, it missed measured formation enthalpies by 0.03 eV per atom and volumes by 1% on average. Its competing phases and elements may have used any of our builds. Put on one zero, their energies agreed within 0.13 meV per atom in nine of ten, but about one magnetic run in fifty ended in another state."}, "notes": ["A learned potential took the relaxation's first steps, and DFT finished it. No distortion of lower symmetry was looked for, except any that an order of spins or orbitals brings, so the crystal may be unstable against one.", "The hull is built from a list of measured and predicted phases of these elements, in the same method. Most of those were relaxed by a learned potential and then loosely by DFT, which in a few left the potential's cell as it was.", "The energies of the metals with a U, and of O₂, F₂ and Cl₂, each have a shift that is fitted to measured formation enthalpies.", "The states at the Fermi level are averaged over about 0.1 eV.", "A label such as Y1 counts that element's sites, in the structure's order.", "The formation energy is relative to hcp Y (ferromagnetic in r²SCAN, unlike the real metal; the moments lower that metal by about 40 meV per Y atom), Fe's fitted energy and O₂'s fitted energy.", "Our list of phases has no other structure of this formula, so none was compared.", "r²SCAN+U can choose the wrong magnetic order, or give one to a crystal that really has none."], "caution": "Some of these results are doubtful; see the notes after them.", "structure": {"cell": {"a": 10.354, "b": 3.661, "c": 11.143}, "sites": [["Y", "4c", 0.0967, 0.25, 0.2176], ["Y", "4c", 0.1358, 0.25, 0.5577], ["Fe", "4c", 0.1919, 0.25, 0.875], ["O", "4c", 0.0205, 0.25, 0.8337], ["O", "4c", 0.214, 0.25, 0.0371], ["O", "4c", 0.2485, 0.25, 0.379], ["O", "4c", 0.2639, 0.25, 0.7247], ["O", "4c", 0.4853, 0.25, 0.1026]], "relaxed_in": "r²SCAN+U (U = 2.5 eV on Fe)", "before_relaxation": {"source": "a calculated one from the Alexandria database", "space_group": "Pnma", "cell": {"a": 10.432, "b": 3.714, "c": 11.309}, "sites": [["Y", "4c", 0.1015, 0.25, 0.2206], ["Y", "4c", 0.1358, 0.25, 0.5577], ["Fe", "4c", 0.1855, 0.25, 0.8776], ["O", "4c", 0.0146, 0.25, 0.8341], ["O", "4c", 0.2191, 0.25, 0.0408], ["O", "4c", 0.2539, 0.25, 0.3812], ["O", "4c", 0.2623, 0.25, 0.7262], ["O", "4c", 0.4885, 0.25, 0.1024]]}}, "values": {"formation_energy_eV_per_atom": -2.985, "energy_above_hull_meV_per_atom": 57, "band_gap_eV": 0.0, "states_at_fermi_level_per_eV_per_atom": 0.06, "unenhanced_sommerfeld_coefficient_mJ_per_K2_per_mol_of_atoms": 0.15, "density_g_per_cm3": 4.93, "volume_Å3_per_atom": 13.2, "magnetic_order": "ferromagnetic", "kind_of_order_is_decided_in_this_method": false, "net_moment_μB_per_formula_unit": 4.0, "dimensions_of_bonding": 3, "is_polar": false, "nearest_neighbours_Å": {"Fe–O": 1.82, "Y–O": 2.27}, "neighbours": {"Y1 and Y2": "7 O at 2.27 to 2.41 Å", "Fe": "5 O (1 at 1.82, 2 at 1.83 and 2 at 1.93 Å) [FeO₅ square pyramid]", "O1": "1 Fe at 1.83 Å and 2 Y at 2.27 Å", "O2 and O4": "1 Fe at 1.82 to 1.83 Å and 3 Y at 2.28 to 2.41 Å", "O3": "2 Fe at 1.93 Å (143° apart) and 2 Y at 2.31 and 2.39 Å", "O5": "4 Y (2 at 2.27, 1 at 2.31 and 1 at 2.37 Å)"}, "shortest_distances_of_other_pairs_Å": {"Y–Fe": 3.27, "Y–Y": 3.59, "Fe–Fe": 3.66}, "lowest_mixture_of_other_formulas": [{"formula": "YFeO3", "space_group": "Pnma", "share_of_atoms": 0.625, "formation_energy_eV_per_atom": -2.871, "structure_is_from": "the Materials Project"}, {"formula": "Y2O2(O2)", "space_group": "C2/m", "share_of_atoms": 0.375, "formation_energy_eV_per_atom": -3.329, "structure_is_by_analogy": true}], "energy_above_that_mixture_meV_per_atom": 57}, "notes_on_the_results": {"notes": ["Through its 7 O, Y1 shares edges with 5 Y and 2 Fe, and corners with 2 Y and 3 Fe. Through its 7 O, Y2 shares edges with 7 Y and 2 Fe, and corners with 2 Y and 1 Fe. Through its 5 O, Fe shares edges with 4 Y, and corners with 4 Y and 2 Fe (Fe–O–Fe 143°).", "The magnetic order is undecided, since the lowest states are too close to rank with confidence.", "Occupations of the d shells' natural orbitals, out of 1 for each spin, with U = 2.5 eV on Fe: Fe, majority 1.00, 0.99 × 2, 0.98, 0.74 and minority 0.35, 0.28, 0.22, 0.15, 0.14.", "The electrons with a U may settle in several states, and this is the lowest that a search found in this cell.", "Its Fermi level lies about 1.6 eV below a gap of about 0.6 eV, with 4 holes between them for every 32 atoms.", "The crystal comes out as a metal with its U, which suits insulators: a U favours moments, and an order of charges or orbitals that would open a gap can be missed."]}, "run_times": {"relaxation_and_ground_state": ["The learned potential PET-OMat, first guess at the structure, which DFT may not use (32 atoms): 9 s on 4 vCPUs (Intel Xeon).", "r²SCAN+U single point, 5 runs (32 atoms, spin-polarised): from 16 s (12 k-points, light settings) to 40 s (24 k-points) on 4 vCPUs (AMD EPYC), summing to 2.5 min.", "r²SCAN+U single point, 18 runs (spin-polarised): from 17 s (32 atoms, 84 k-points, light settings) to 2.8 min (64 atoms, 120 k-points) on 16 vCPUs (AMD EPYC), summing to 16 min.", "r²SCAN+U search for the lowest filling of the orbitals, 2 runs (32 atoms, 6 k-points, spin-polarised, light settings): 27 s to 2.2 min each on 4 vCPUs (AMD EPYC).", "r²SCAN+U relaxation, 4 runs: from 34 s (32 atoms, 90 k-points, 7 steps) to 86 s (32 atoms, 90 k-points, spin-polarised, 5 steps) on 16 vCPUs (AMD EPYC), summing to 4.2 min.", "r²SCAN+U single point (32 atoms, 84 k-points, light settings): 23 s on 16 vCPUs (AMD EPYC).", "r²SCAN+U single point with band energies, 2 runs (32 atoms, 240 k-points, spin-polarised): 41 s (bands at 18 k-points) and 80 s (bands at 132 k-points) on 16 vCPUs (AMD EPYC).", "Together these used 6.3 vCPU-hours."]}}